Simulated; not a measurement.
{"property": "how strain changes a point defect's energies", "host": "C11b MoSi2", "formula": "MoSi2", "defect": "As on a site of Si", "symbol": "As_Si", "method": "Plane-wave PAW DFT, in a supercell of 108 sites with 6×6×4 k-points, Methfessel–Paxton smearing of 0.2 eV and the defect's own symmetry, at 0 K and without vibrations, dispersion or spin–orbit coupling. It started on that site and was rattled and relaxed, and no other site was searched. PBEsol relaxed the atoms to 0.005 eV/Å without strain, and to 0.01 at each strain of the series. r²SCAN and RPBE each moved the atoms again, without strain. Each method has its own lattice and elastic constants, and its cutoff's middle is 390 eV in PBEsol, 450 eV in r²SCAN and 390 eV in RPBE. Each relaxed cell was searched for lower electronic states of that symmetry. A strained one starts from the unstrained structure and magnetic order, so another form may come lower under strain. Dipoles come from the stress less the perfect supercell's, averaged over the defect's own symmetry.", "known_error": "On about 4×4×4 k-points the main method (PBEsol, or RPBE in Fe, Co and Ni) missed 63 measured volumes of solutes and vacancies in elemental metals by just over 25% of their mean size on average, with every clear sign right, which narrowly fails a mark that was set beforehand. It was worst in iron and for both vacancies that were checked, whose contractions came out about twice the measured ones. No compound was checked. The series' departures from straight lines depend on the k-mesh, and are unsure.", "definitions": "Strain and stress are positive in tension. The conventional cell's a lies along x and its b in the plane of x and y, and tensors are listed as xx, yy, zz, yz, xz and xy. The elastic dipole is minus the formation energy's slope in the strain, with the atoms' chemical potentials fixed. The relaxation volume is that energy's slope in the pressure, where 1 Å³ is 6.24 meV/GPa. It's the crystal's change of volume at a fixed number of sites. An atom's listed neighbours are only its nearest, and may leave out bonds that are over about a tenth longer. Under biaxial strain the crystal is a film on the named plane with a free face, and under uniaxial stress a bar along the named direction with free sides, both by linear elasticity.", "notes": ["In this host the slopes under biaxial strain or uniaxial stress may depend on the k-mesh. In three of eight repeats on a finer k-mesh in non-cubic metals, a single defect's slope under biaxial strain or uniaxial stress moved by 12 to 17%, while its volume held."], "host_crystal": {"space_group": "I4/mmm", "a_b_c_Å": {"PBEsol": [3.19, 3.19, 7.82], "r²SCAN": [3.202, 3.202, 7.818], "RPBE": [3.231, 3.231, 7.904]}, "volume_per_atom_Å3": {"PBEsol": 13.27, "r²SCAN": 13.36, "RPBE": 13.75}, "bulk_modulus_GPa": {"PBEsol": 219, "r²SCAN": 218, "RPBE": 198}, "elastic_constants_in_PBEsol_GPa": {"C11": 416, "C12": 121, "C13": 95, "C33": 523, "C44": 206, "C66": 201}}, "structure_in_PBEsol": {"point_group_within_0.04_Å": "4mm", "in_words": "One As has 5 Mo at 2.60 to 2.63 Å and 5 Si at 2.64 to 2.67 Å, and lies on a site of Si, which in the perfect crystal has 10 neighbours at a mean 2.61 Å.", "nearest_atoms_Å": ["As 0.00 0.00 0.00", "Mo -1.59 1.59 1.29", "Mo 1.59 -1.59 1.29", "Mo 1.59 1.59 1.29", "Mo -1.59 -1.59 1.29", "Mo 0.00 0.00 -2.63", "Si 0.00 0.00 2.64", "Si 1.63 -1.63 -1.35", "Si -1.63 1.63 -1.35", "Si -1.63 -1.63 -1.35", "Si 1.63 1.63 -1.35"]}, "Bader_charges_and_volumes_in_PBEsol": "As -0.47 e and 14.9 Å³; the perfect host's Mo +0.04 e and 14.7 Å³; the perfect host's Si -0.02 e and 12.6 Å³", "elastic_dipole_eV": {"PBEsol": [4.7, 4.7, 0.9, 0.0, 0.0, 0.0], "r²SCAN": [5.0, 5.0, 1.5, 0.0, 0.0, 0.0], "RPBE": [4.8, 4.8, 1.3, 0.0, 0.0, 0.0]}, "relaxation_volume_Å3": {"PBEsol": 2.6, "r²SCAN": 3.0, "RPBE": 3.1}, "slopes_of_the_formation_energy": {"meV_per_%_of_biaxial_strain": {"(0 0 1)": {"PBEsol": -91, "r²SCAN": -95, "RPBE": -92}}, "meV_per_%_of_strain_under_uniaxial_stress": {"[1 0 0]": {"PBEsol": -34, "r²SCAN": -36, "RPBE": -35}}}, "agreement_of_the_methods": "Each of the defect's volumes and slopes has 3 methods. Of the 3 that aren't close to zero, they agree on every sign, and their range is a median 7% of the largest size.", "series_in_PBEsol": {"hydrostatic_pressure": {"volume_change_%": [-1.5, 0.0, 1.5], "pressure_GPa": [3.39, 0.0, -3.16], "defect": {"change_in_formation_energy_meV": [55, 0, -53], "mean_distance_from_As_to_its_5_nearest_Mo_Å": [2.589, 2.602, 2.614]}}, "biaxial_strain_on_(0 0 1)": {"strain_%": [-2.0, -1.0, 0.0, 1.0, 2.0], "stress_GPa": [-10.84, -5.22, 0.0, 4.82, 9.27], "volume_change_per_unit_strain": 1.64, "defect": {"change_in_formation_energy_meV": [187, 92, 0, -89, -175], "mean_distance_from_As_to_its_5_nearest_Mo_Å": [2.58, 2.591, 2.602, 2.613, 2.624]}}, "uniaxial_stress_along_[1 0 0]": {"strain_%": [-1.0, 0.0, 1.0], "stress_GPa": [-3.78, 0.0, 3.65], "volume_change_per_unit_strain": 0.61, "defect": {"change_in_formation_energy_meV": [31, 0, -36], "mean_distance_from_As_to_its_5_nearest_Mo_Å": [2.598, 2.602, 2.606]}}}, "run_times": ["PBEsol relaxation, in the DFT code (108 atoms): 21 s on 32 vCPUs (AMD EPYC).", "PBEsol relaxation and search for lower states of the perfect supercell, in the DFT code (108 atoms): 67 s on 32 vCPUs (AMD EPYC).", "PBEsol relaxation and search for lower states, in the DFT code (108 atoms): 213 s on 32 vCPUs (AMD EPYC).", "PBEsol relaxations and searches for lower states under strain of the perfect supercell, in the DFT code, 3 runs (108 atoms): 133 to 243 s each on 32 vCPUs (AMD EPYC).", "PBEsol relaxations and searches for lower states under strain, in the DFT code, 3 runs (108 atoms): 384 to 927 s each on 32 vCPUs (AMD EPYC).", "r²SCAN relaxation and search for lower states of the perfect supercell, in the DFT code (108 atoms): 162 s on 32 vCPUs (AMD EPYC).", "r²SCAN relaxation and search for lower states, in the DFT code (108 atoms): 399 s on 32 vCPUs (AMD EPYC).", "RPBE relaxation and search for lower states of the perfect supercell, in the DFT code (108 atoms): 75 s on 32 vCPUs (AMD EPYC).", "RPBE relaxation and search for lower states, in the DFT code (108 atoms): 208 s on 32 vCPUs (AMD EPYC)."]}